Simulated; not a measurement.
{"formula": "Y2Pd3CuSi4", "space_group": "P-4m2", "property": "relaxed structure and formation energy", "method": {"name": "r²SCAN", "program": "dft", "known_error": "On alloys and other crystals with few anions or none in our tests, it missed measured formation enthalpies by 0.05 eV per atom and volumes by 1.5% on average. Its competing phases and elements may have used any of our builds. Put on one zero, their energies agreed within 0.13 meV per atom in nine of ten, but about one magnetic run in fifty ended in another state."}, "notes": ["A learned potential took the relaxation's first steps, and DFT finished it. No distortion of lower symmetry was looked for, except any that an order of spins or orbitals brings, so the crystal may be unstable against one.", "The hull is built from a list of measured and predicted phases of these elements, in the same method. Most of those were relaxed by a learned potential and then loosely by DFT, which in a few left the potential's cell as it was.", "In our tests the cohesive energies of 22 transition metals missed by 0.4 eV per atom on average, and a compound carries its elements' errors in proportion.", "The states at the Fermi level are averaged over about 0.1 eV.", "A label such as Pd1 counts that element's sites, in the structure's order.", "The formation energy is relative to hcp Y (ferromagnetic in r²SCAN, unlike the real metal; the moments lower that metal by about 40 meV per Y atom), fcc Pd (ferromagnetic in r²SCAN, unlike the real metal; the moments lower that metal by about 10 meV per Pd atom), fcc Cu and diamond Si.", "Our list of phases has no other structure of this formula, so none was compared."], "structure": {"cell": {"a": 4.101, "c": 9.986}, "sites": [["Y", "2g", 0, 0.5, 0.2463], ["Pd", "1a", 0, 0, 0], ["Pd", "2g", 0, 0.5, 0.6273], ["Cu", "1b", 0.5, 0.5, 0], ["Si", "1c", 0.5, 0.5, 0.5], ["Si", "1d", 0, 0, 0.5], ["Si", "2g", 0, 0.5, 0.8685]], "relaxed_in": "r²SCAN", "before_relaxation": {"source": "a calculated one from the Alexandria database", "space_group": "P-4m2", "cell": {"a": 4.117, "c": 10.095}, "sites": [["Y", "2g", 0, 0.5, 0.2459], ["Pd", "1a", 0, 0, 0], ["Pd", "2g", 0, 0.5, 0.6277], ["Cu", "1b", 0.5, 0.5, 0], ["Si", "1c", 0.5, 0.5, 0.5], ["Si", "1d", 0, 0, 0.5], ["Si", "2g", 0, 0.5, 0.8668]]}}, "values": {"formation_energy_eV_per_atom": -0.832, "energy_above_hull_meV_per_atom": 61, "cohesive_energy_eV_per_atom": 5.14, "band_gap_eV": 0.0, "states_at_fermi_level_per_eV_per_atom": 0.32, "unenhanced_sommerfeld_coefficient_mJ_per_K2_per_mol_of_atoms": 0.75, "density_g_per_cm3": 6.65, "volume_Å3_per_atom": 16.79, "magnetic_order": "none", "dimensions_of_bonding": 3, "is_polar": false, "nearest_neighbours_Å": {"Pd–Si": 2.41, "Cu–Si": 2.43, "Y–Si": 3.12}, "neighbours": {"Y": "8 Si (4 at 3.12 and 4 at 3.26 Å), 6 Pd (4 at 3.16 and 2 at 3.20 Å) and 2 Cu at 3.20 Å [1 more Si at 3.77 Å]", "Pd1": "4 Si at 2.43 Å, 4 Cu at 2.90 Å and 4 Y at 3.20 Å", "Pd2": "5 Si at 2.41 Å and 4 Y at 3.16 Å", "Cu": "4 Si at 2.43 Å, 4 Pd at 2.90 Å and 4 Y at 3.20 Å", "Si1 and Si2": "4 Pd at 2.41 Å, 4 Si at 2.90 Å and 4 Y at 3.26 Å", "Si3": "3 Pd (1 at 2.41 and 2 at 2.43 Å), 2 Cu at 2.43 Å and 4 Y at 3.12 Å"}, "shortest_distances_of_other_pairs_Å": {"Pd–Pd": 3.86}, "lowest_mixture_of_other_formulas": [{"formula": "YPd2Si2", "space_group": "I4/mmm", "share_of_atoms": 0.5, "formation_energy_eV_per_atom": -0.976, "structure_is_from": "the Materials Project"}, {"formula": "YPdCuSi2", "space_group": "I-4m2", "share_of_atoms": 0.5, "formation_energy_eV_per_atom": -0.809, "structure_is_by_analogy": true}], "energy_above_that_mixture_meV_per_atom": 61}, "notes_on_the_results": {"notes": ["No lower state came from starting with parallel spins."]}, "run_times": {"relaxation_and_ground_state": ["The learned potential PET-MAD, first guess at the structure, which DFT may not use (10 atoms): 10 s on 4 vCPUs (AMD EPYC).", "r²SCAN single point, 5 runs (10 atoms): from 12 s (196 k-points, light settings) to 24 s (576 k-points) on 4 vCPUs (AMD EPYC), summing to 88 s.", "r²SCAN relaxation (10 atoms, 256 k-points, 6 steps): 11 s on 16 vCPUs (AMD EPYC).", "r²SCAN single point with band energies (10 atoms, 256 k-points, bands at 148 k-points): 9 s on 16 vCPUs (AMD EPYC).", "Together these used 12 vCPU-minutes."]}}